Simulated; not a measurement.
{"series": "Ions by the loss of Br from MgBrX, in the gas", "what_changes": "the ligand X", "about": "These values are gathered from the members' own records, and the series may have further members that aren't given here. A pair of members is compared in the methods that have both. The methods disagree on it if two put it in opposite orders, each by more than any stated margin, and it's otherwise too close to tell if one is within that margin. Signs are counted likewise. A percentage is null where the mean size is within the margin. Agreement between methods doesn't show that they're right.", "quantities": [{"quantity": "the threshold at 0 K of dissociative attachment, with the electron on what is lost, in eV", "methods_and_checks": ["A threshold is the least energy that an electron has to bring for the parts at rest, with no barrier or resonance calculated, and a negative one means that the step gives out energy. Single points in PySCF, in a triple-zeta basis with diffuse functions (quadruple zeta for CCSD(T)), on ωB97X-D3(BJ) structures, with a shared spin–orbit shift and, unless the value is vertical, zero-point energy. A member may never have been made. Each ion has the lowest form that any start reached. Other isomers weren't searched for, and may lie lower. Thresholds of attachment aren't checked against measurements."], "members": [{"member": "e⁻ + MgCpBr → MgCp + Br⁻ (X = Cp)", "ωB97M-V": 1.07, "PBE0-D3(BJ)": 0.93, "r²SCAN-D4": 0.93, "B2GP-PLYP-D3(BJ)": 1.02, "CCSD(T)": 1.0}, {"member": "e⁻ + MgClBr → MgCl + Br⁻ (X = Cl)", "ωB97M-V": 0.88, "PBE0-D3(BJ)": 0.75, "r²SCAN-D4": 0.76, "B2GP-PLYP-D3(BJ)": 0.82, "CCSD(T)": 0.85}, {"member": "e⁻ + MgBr2 → MgBr + Br⁻ (X = Br)", "ωB97M-V": 0.86, "PBE0-D3(BJ)": 0.74, "r²SCAN-D4": 0.75, "B2GP-PLYP-D3(BJ)": 0.8, "CCSD(T)": 0.84}, {"member": "e⁻ + MgBr(NH2) → Mg(NH2) + Br⁻ (X = NH2, amido)", "ωB97M-V": 1.02, "PBE0-D3(BJ)": 0.87, "r²SCAN-D4": 0.88, "B2GP-PLYP-D3(BJ)": 0.96, "CCSD(T)": 0.97}, {"member": "e⁻ + MgBr(OH) → Mg(OH) + Br⁻ (X = OH, hydroxo)", "ωB97M-V": 0.96, "PBE0-D3(BJ)": 0.82, "r²SCAN-D4": 0.82, "B2GP-PLYP-D3(BJ)": 0.89, "CCSD(T)": 0.92}], "agreement": {"margin": 0.05, "all methods": {"on_each_member's_sign": {"agree": 5, "disagree": 0}, "on_each_pair's_order": {"agree": 7, "disagree": 0, "too_close_to_tell": 3}}, "PBE0-D3(BJ) against ωB97M-V": {"on_each_member's_sign": {"agree": 5, "disagree": 0}, "on_each_pair's_order": {"agree": 7, "disagree": 0, "too_close_to_tell": 3}, "mean_difference": -0.136, "mean_absolute_difference_as_percent_of_the_mean_size": 14.2, "mean_absolute_difference_in_changes_between_members_as_percent_of_their_mean_size": 12.5}, "r²SCAN-D4 against ωB97M-V": {"on_each_member's_sign": {"agree": 5, "disagree": 0}, "on_each_pair's_order": {"agree": 8, "disagree": 0, "too_close_to_tell": 2}, "mean_difference": -0.13, "mean_absolute_difference_as_percent_of_the_mean_size": 13.6, "mean_absolute_difference_in_changes_between_members_as_percent_of_their_mean_size": 14.3}, "B2GP-PLYP-D3(BJ) against ωB97M-V": {"on_each_member's_sign": {"agree": 5, "disagree": 0}, "on_each_pair's_order": {"agree": 8, "disagree": 0, "too_close_to_tell": 2}, "mean_difference": -0.06, "mean_absolute_difference_as_percent_of_the_mean_size": 6.3, "mean_absolute_difference_in_changes_between_members_as_percent_of_their_mean_size": 7.1}, "CCSD(T) against ωB97M-V": {"on_each_member's_sign": {"agree": 5, "disagree": 0}, "on_each_pair's_order": {"agree": 7, "disagree": 0, "too_close_to_tell": 3}, "mean_difference": -0.042, "mean_absolute_difference_as_percent_of_the_mean_size": 4.4, "mean_absolute_difference_in_changes_between_members_as_percent_of_their_mean_size": 21.4}}}, {"quantity": "the threshold at 0 K of dissociative ionisation, in eV", "methods_and_checks": ["A threshold is the least energy that an electron has to bring for the parts at rest, with no barrier or resonance calculated, and a negative one means that the step gives out energy. Single points in PySCF, in a triple-zeta basis with diffuse functions (quadruple zeta for CCSD(T)), on ωB97X-D3(BJ) structures, with a shared spin–orbit shift and, unless the value is vertical, zero-point energy. A member may never have been made. Each ion has the lowest form that any start reached. Other isomers weren't searched for, and may lie lower. The check that follows covers only the members that are marked as within it. On 16 measured thresholds of dissociative ionisation (of halomethanes, three hydrides and three carbonyls), ωB97M-V is off by a mean of 0.25 eV (2.1%), which passes the limit of 3% that was set beforehand, as do its trends."], "members": [{"member": "e⁻ + MgCpBr → MgCp⁺ + Br + 2 e⁻ (X = Cp)", "ωB97M-V": 10.74, "PBE0-D3(BJ)": 10.82, "r²SCAN-D4": 10.88, "B2GP-PLYP-D3(BJ)": 10.83, "CCSD(T)": 10.83}, {"member": "e⁻ + MgClBr → MgCl⁺ + Br + 2 e⁻ (X = Cl)", "ωB97M-V": 11.73, "PBE0-D3(BJ)": 11.84, "r²SCAN-D4": 11.88, "B2GP-PLYP-D3(BJ)": 11.81, "CCSD(T)": 11.81}, {"member": "e⁻ + MgBr2 → MgBr⁺ + Br + 2 e⁻ (X = Br)", "ωB97M-V": 11.62, "PBE0-D3(BJ)": 11.71, "r²SCAN-D4": 11.78, "B2GP-PLYP-D3(BJ)": 11.68, "CCSD(T)": 11.71}, {"member": "e⁻ + MgBr(NH2) → Mg(NH2)⁺ + Br + 2 e⁻ (X = NH2, amido)", "ωB97M-V": 11.24, "PBE0-D3(BJ)": 11.34, "r²SCAN-D4": 11.39, "B2GP-PLYP-D3(BJ)": 11.31, "CCSD(T)": 11.31}, {"member": "e⁻ + MgBr(OH) → Mg(OH)⁺ + Br + 2 e⁻ (X = OH, hydroxo)", "ωB97M-V": 11.51, "PBE0-D3(BJ)": 11.62, "r²SCAN-D4": 11.63, "B2GP-PLYP-D3(BJ)": 11.59, "CCSD(T)": 11.56}], "agreement": {"margin": 0.05, "all methods": {"on_each_member's_sign": {"agree": 5, "disagree": 0}, "on_each_pair's_order": {"agree": 10, "disagree": 0}}, "PBE0-D3(BJ) against ωB97M-V": {"on_each_member's_sign": {"agree": 5, "disagree": 0}, "on_each_pair's_order": {"agree": 10, "disagree": 0}, "mean_difference": 0.098, "mean_absolute_difference_as_percent_of_the_mean_size": 0.9, "mean_absolute_difference_in_changes_between_members_as_percent_of_their_mean_size": 3.4}, "r²SCAN-D4 against ωB97M-V": {"on_each_member's_sign": {"agree": 5, "disagree": 0}, "on_each_pair's_order": {"agree": 10, "disagree": 0}, "mean_difference": 0.144, "mean_absolute_difference_as_percent_of_the_mean_size": 1.3, "mean_absolute_difference_in_changes_between_members_as_percent_of_their_mean_size": 3.8}, "B2GP-PLYP-D3(BJ) against ωB97M-V": {"on_each_member's_sign": {"agree": 5, "disagree": 0}, "on_each_pair's_order": {"agree": 10, "disagree": 0}, "mean_difference": 0.076, "mean_absolute_difference_as_percent_of_the_mean_size": 0.7, "mean_absolute_difference_in_changes_between_members_as_percent_of_their_mean_size": 3.0}, "CCSD(T) against ωB97M-V": {"on_each_member's_sign": {"agree": 5, "disagree": 0}, "on_each_pair's_order": {"agree": 10, "disagree": 0}, "mean_difference": 0.076, "mean_absolute_difference_as_percent_of_the_mean_size": 0.7, "mean_absolute_difference_in_changes_between_members_as_percent_of_their_mean_size": 4.2}}}, {"quantity": "the threshold at 0 K of dissociative attachment, with the electron on what remains, in eV", "methods_and_checks": ["A threshold is the least energy that an electron has to bring for the parts at rest, with no barrier or resonance calculated, and a negative one means that the step gives out energy. Single points in PySCF, in a triple-zeta basis with diffuse functions (quadruple zeta for CCSD(T)), on ωB97X-D3(BJ) structures, with a shared spin–orbit shift and, unless the value is vertical, zero-point energy. A member may never have been made. Each ion has the lowest form that any start reached. Other isomers weren't searched for, and may lie lower. Thresholds of attachment aren't checked against measurements."], "members": [{"member": "e⁻ + MgCpBr → MgCp⁻ + Br (X = Cp)", "ωB97M-V": 3.26, "PBE0-D3(BJ)": 3.29, "r²SCAN-D4": 3.53, "B2GP-PLYP-D3(BJ)": 3.32, "CCSD(T)": 3.31}, {"member": "e⁻ + MgClBr → MgCl⁻ + Br (X = Cl)", "ωB97M-V": 2.48, "PBE0-D3(BJ)": 2.5, "r²SCAN-D4": 2.71, "B2GP-PLYP-D3(BJ)": 2.57, "CCSD(T)": 2.53}, {"member": "e⁻ + MgBr2 → MgBr⁻ + Br (X = Br)", "ωB97M-V": 2.39, "PBE0-D3(BJ)": 2.42, "r²SCAN-D4": 2.62, "B2GP-PLYP-D3(BJ)": 2.48, "CCSD(T)": 2.42}, {"member": "e⁻ + MgBr(NH2) → Mg(NH2)⁻ + Br (X = NH2, amido)", "ωB97M-V": 3.17, "PBE0-D3(BJ)": 3.14, "r²SCAN-D4": 3.29, "B2GP-PLYP-D3(BJ)": 3.23, "CCSD(T)": 3.14}, {"member": "e⁻ + MgBr(OH) → Mg(OH)⁻ + Br (X = OH, hydroxo)", "ωB97M-V": 2.99, "PBE0-D3(BJ)": 2.97, "r²SCAN-D4": 3.15, "B2GP-PLYP-D3(BJ)": 3.08, "CCSD(T)": 3.02}], "agreement": {"margin": 0.05, "all methods": {"on_each_member's_sign": {"agree": 5, "disagree": 0}, "on_each_pair's_order": {"agree": 10, "disagree": 0}}, "PBE0-D3(BJ) against ωB97M-V": {"on_each_member's_sign": {"agree": 5, "disagree": 0}, "on_each_pair's_order": {"agree": 10, "disagree": 0}, "mean_difference": 0.006, "mean_absolute_difference_as_percent_of_the_mean_size": 0.9, "mean_absolute_difference_in_changes_between_members_as_percent_of_their_mean_size": 7.0}, "r²SCAN-D4 against ωB97M-V": {"on_each_member's_sign": {"agree": 5, "disagree": 0}, "on_each_pair's_order": {"agree": 10, "disagree": 0}, "mean_difference": 0.202, "mean_absolute_difference_as_percent_of_the_mean_size": 7.1, "mean_absolute_difference_in_changes_between_members_as_percent_of_their_mean_size": 15.2}, "B2GP-PLYP-D3(BJ) against ωB97M-V": {"on_each_member's_sign": {"agree": 5, "disagree": 0}, "on_each_pair's_order": {"agree": 10, "disagree": 0}, "mean_difference": 0.078, "mean_absolute_difference_as_percent_of_the_mean_size": 2.7, "mean_absolute_difference_in_changes_between_members_as_percent_of_their_mean_size": 3.7}, "CCSD(T) against ωB97M-V": {"on_each_member's_sign": {"agree": 5, "disagree": 0}, "on_each_pair's_order": {"agree": 10, "disagree": 0}, "mean_difference": 0.026, "mean_absolute_difference_as_percent_of_the_mean_size": 1.3, "mean_absolute_difference_in_changes_between_members_as_percent_of_their_mean_size": 7.4}}}]}